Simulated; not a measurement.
{"formula": "NiFe3V2(PO4)6", "space_group": "P1", "property": "electric field gradients and quadrupole couplings", "method": {"name": "r²SCAN+U (U = 2.4 eV on Ni, 2.5 eV on Fe and 1 eV on V)", "program": "our DFT code", "known_error": "In our tests on 74 crystals, none a known magnet or with a U, 83 quadrupole couplings lay typically 10% from the measured ones, but small ones can be far off, and in four salts with nearly degenerate d orbitals Fe's Mössbauer splittings were mostly 1.6 to 3 times too large."}, "notes": ["The gradients are for atoms at rest. Vzz is the tensor's principal value of largest size. A coupling is the size of eQVzz/h, for the isotope's tabulated quadrupole moment Q (Stone, IAEA, INDC(NDS)-0833, 2021). A site's number counts its element's sites in the structure's order.", "The gradient at Ni is less sure than the known error says. In our repeats of gradients over 0.3 × 10²¹ V/m² that passed our other checks, our DFT code's and VASP's sizes differed by over a quarter at 17 of 48 sites of Ni and 12 of 44 of Ir, against 4% of all others.", "The gradients are those of the magnetic state, whose order, uneven filling of the orbitals or slight distortion can give a site a gradient or an asymmetry that the structure's symmetry forbids. Where it makes a site's atoms differ, the largest is given. An NQR line leaves out the hyperfine field of that order, which would split it.", "The remaining notes are on the crystal's structure and ground state.", "In our tests on oxides, the gap in r²SCAN with a U missed measured ones by 0.5 eV on average, and was about as often too wide as too narrow.", "r²SCAN+U can choose the wrong magnetic order, or give one to a crystal that really has none.", "With a U, an order of the d orbitals can distort a crystal far more than it really does."], "caution": "Some of these results are doubtful; see the notes after them.", "values": {"sites": {"Ni": {"Vzz_1e21_V_per_m2": 0.72, "asymmetry": 0.55, "isotope": "61Ni", "quadrupole_coupling_size_MHz": 2.84, "highest_NQR_line_MHz": 1.49}, "Fe1": {"Vzz_1e21_V_per_m2": 3.53, "asymmetry": 0.07}, "Fe2": {"Vzz_1e21_V_per_m2": 2.91, "asymmetry": 0.11}, "Fe3": {"Vzz_1e21_V_per_m2": 2.79, "asymmetry": 0.25}, "V1": {"Vzz_1e21_V_per_m2": -7.97, "asymmetry": 0.56, "Vzz_axis": "at 59° to its shortest bond (to O)", "isotope": "51V", "quadrupole_coupling_size_MHz": 10.0, "highest_NQR_line_MHz": 2.08}, "V2": {"Vzz_1e21_V_per_m2": -12.2, "asymmetry": 0.07, "Vzz_axis": "at 47° to its shortest bond (to O)", "isotope": "51V", "quadrupole_coupling_size_MHz": 15.4, "highest_NQR_line_MHz": 3.29}, "P1": {"Vzz_1e21_V_per_m2": 3.62, "asymmetry": 0.73}, "P2": {"Vzz_1e21_V_per_m2": 2.62, "asymmetry": 0.47}, "P3": {"Vzz_1e21_V_per_m2": 3.52, "asymmetry": 0.91}, "P4": {"Vzz_1e21_V_per_m2": 2.65, "asymmetry": 0.48}, "P5": {"Vzz_1e21_V_per_m2": 3.55, "asymmetry": 0.89}, "P6": {"Vzz_1e21_V_per_m2": 2.64, "asymmetry": 0.5}, "O1": {"Vzz_1e21_V_per_m2": 10.3, "asymmetry": 0.15, "isotope": "17O", "quadrupole_coupling_size_MHz": 6.36, "highest_NQR_line_MHz": 1.9}, "O2": {"Vzz_1e21_V_per_m2": 10.1, "asymmetry": 0.31, "isotope": "17O", "quadrupole_coupling_size_MHz": 6.28, "highest_NQR_line_MHz": 1.85}, "O3": {"Vzz_1e21_V_per_m2": 9.99, "asymmetry": 0.53, "isotope": "17O", "quadrupole_coupling_size_MHz": 6.18, "highest_NQR_line_MHz": 1.77}, "O4": {"Vzz_1e21_V_per_m2": 10.1, "asymmetry": 0.09, "isotope": "17O", "quadrupole_coupling_size_MHz": 6.26, "highest_NQR_line_MHz": 1.88}, "O5": {"Vzz_1e21_V_per_m2": 10.2, "asymmetry": 0.63, "isotope": "17O", "quadrupole_coupling_size_MHz": 6.32, "highest_NQR_line_MHz": 1.78}, "O6": {"Vzz_1e21_V_per_m2": 10.2, "asymmetry": 0.16, "isotope": "17O", "quadrupole_coupling_size_MHz": 6.29, "highest_NQR_line_MHz": 1.88}, "O7": {"Vzz_1e21_V_per_m2": 9.92, "asymmetry": 0.52, "isotope": "17O", "quadrupole_coupling_size_MHz": 6.14, "highest_NQR_line_MHz": 1.76}, "O8": {"Vzz_1e21_V_per_m2": 10.1, "asymmetry": 0.09, "isotope": "17O", "quadrupole_coupling_size_MHz": 6.27, "highest_NQR_line_MHz": 1.88}, "O9": {"Vzz_1e21_V_per_m2": 10.2, "asymmetry": 0.07, "isotope": "17O", "quadrupole_coupling_size_MHz": 6.31, "highest_NQR_line_MHz": 1.89}, "O10": {"Vzz_1e21_V_per_m2": 9.94, "asymmetry": 0.49, "isotope": "17O", "quadrupole_coupling_size_MHz": 6.15, "highest_NQR_line_MHz": 1.77}, "O11": {"Vzz_1e21_V_per_m2": 10.1, "asymmetry": 0.65, "isotope": "17O", "quadrupole_coupling_size_MHz": 6.28, "highest_NQR_line_MHz": 1.76}, "O12": {"Vzz_1e21_V_per_m2": 10.6, "asymmetry": 0.07, "isotope": "17O", "quadrupole_coupling_size_MHz": 6.56, "highest_NQR_line_MHz": 1.96}, "O13": {"Vzz_1e21_V_per_m2": 10.0, "asymmetry": 0.09, "isotope": "17O", "quadrupole_coupling_size_MHz": 6.21, "highest_NQR_line_MHz": 1.86}, "O14": {"Vzz_1e21_V_per_m2": 10.0, "asymmetry": 0.51, "isotope": "17O", "quadrupole_coupling_size_MHz": 6.2, "highest_NQR_line_MHz": 1.78}, "O15": {"Vzz_1e21_V_per_m2": 9.84, "asymmetry": 0.52, "isotope": "17O", "quadrupole_coupling_size_MHz": 6.09, "highest_NQR_line_MHz": 1.74}, "O16": {"Vzz_1e21_V_per_m2": 10.7, "asymmetry": 0.06, "isotope": "17O", "quadrupole_coupling_size_MHz": 6.61, "highest_NQR_line_MHz": 1.98}, "O17": {"Vzz_1e21_V_per_m2": 10.1, "asymmetry": 0.09, "isotope": "17O", "quadrupole_coupling_size_MHz": 6.25, "highest_NQR_line_MHz": 1.87}, "O18": {"Vzz_1e21_V_per_m2": 10.0, "asymmetry": 0.33, "isotope": "17O", "quadrupole_coupling_size_MHz": 6.22, "highest_NQR_line_MHz": 1.83}, "O19": {"Vzz_1e21_V_per_m2": 9.91, "asymmetry": 0.55, "isotope": "17O", "quadrupole_coupling_size_MHz": 6.13, "highest_NQR_line_MHz": 1.75}, "O20": {"Vzz_1e21_V_per_m2": 10.3, "asymmetry": 0.14, "isotope": "17O", "quadrupole_coupling_size_MHz": 6.36, "highest_NQR_line_MHz": 1.9}, "O21": {"Vzz_1e21_V_per_m2": 10.7, "asymmetry": 0.06, "isotope": "17O", "quadrupole_coupling_size_MHz": 6.63, "highest_NQR_line_MHz": 1.99}, "O22": {"Vzz_1e21_V_per_m2": 10.2, "asymmetry": 0.33, "isotope": "17O", "quadrupole_coupling_size_MHz": 6.32, "highest_NQR_line_MHz": 1.86}, "O23": {"Vzz_1e21_V_per_m2": 9.72, "asymmetry": 0.56, "isotope": "17O", "quadrupole_coupling_size_MHz": 6.02, "highest_NQR_line_MHz": 1.71}, "O24": {"Vzz_1e21_V_per_m2": 10.2, "asymmetry": 0.08, "isotope": "17O", "quadrupole_coupling_size_MHz": 6.31, "highest_NQR_line_MHz": 1.89}}}, "structure": {"cell": {"a": 8.231, "b": 8.255, "c": 8.288, "alpha": 62.53, "beta": 62.58, "gamma": 62.77}, "sites": [["Ni", "1a", 0, 0, 0], ["Fe", "1a", 0.2099, 0.2087, 0.2063], ["Fe", "1a", 0.5016, 0.5021, 0.503], ["Fe", "1a", 0.7101, 0.7085, 0.707], ["V", "1a", 0.3574, 0.3569, 0.3558], ["V", "1a", 0.8571, 0.8567, 0.8562], ["P", "1a", 0.1055, 0.4054, 0.8069], ["P", "1a", 0.3074, 0.9063, 0.6034], ["P", "1a", 0.4037, 0.8064, 0.1045], ["P", "1a", 0.6048, 0.3044, 0.9041], ["P", "1a", 0.8069, 0.1048, 0.404], ["P", "1a", 0.9063, 0.6045, 0.3043], ["O", "1a", 0.0296, 0.2548, 0.8441], ["O", "1a", 0.1006, 0.9133, 0.7535], ["O", "1a", 0.1124, 0.457, 0.2863], ["O", "1a", 0.179, 0.3659, 0.9627], ["O", "1a", 0.2554, 0.4309, 0.602], ["O", "1a", 0.2547, 0.8412, 0.0283], ["O", "1a", 0.2899, 0.1113, 0.4544], ["O", "1a", 0.3576, 0.7521, 0.5241], ["O", "1a", 0.3608, 0.9618, 0.18], ["O", "1a", 0.4266, 0.6003, 0.2561], ["O", "1a", 0.4569, 0.2855, 0.1079], ["O", "1a", 0.4617, 0.8646, 0.6807], ["O", "1a", 0.5275, 0.3506, 0.7497], ["O", "1a", 0.5997, 0.2548, 0.4283], ["O", "1a", 0.6137, 0.7961, 0.9531], ["O", "1a", 0.6812, 0.461, 0.8598], ["O", "1a", 0.752, 0.5247, 0.3519], ["O", "1a", 0.7568, 0.0985, 0.9121], ["O", "1a", 0.7964, 0.9523, 0.6128], ["O", "1a", 0.8433, 0.0296, 0.2544], ["O", "1a", 0.8623, 0.6805, 0.4598], ["O", "1a", 0.9142, 0.7557, 0.0988], ["O", "1a", 0.9519, 0.6146, 0.7964], ["O", "1a", 0.9627, 0.1806, 0.3629]], "relaxed_in": "r²SCAN+U (U = 2.4 eV on Ni, 2.5 eV on Fe and 1 eV on V)", "starting_structure": "a calculated one from the Alexandria database"}, "ground_state": {"method": "r²SCAN+U", "program": "our DFT code", "energy_above_hull_meV_per_atom": 79, "magnetic_order": "ferrimagnetic"}, "notes_on_the_results": {"notes": ["By Löwdin's projections, V1's d orbitals hold 3.11 electrons, and dxy + dx²−y² − (dxz + dyz)/2 − dz² is −0.43, with z along the axis of Vzz; V2's d orbitals hold 3.05 electrons, and dxy + dx²−y² − (dxz + dyz)/2 − dz² is −0.53, with z along the axis of Vzz. These counts move charge from anions to cations, so they compare only between sites with like neighbours, and to about 0.03 electron. A positive imbalance makes Vzz more positive, but uneven p orbitals, which aren't counted, often outweigh it.", "Where the asymmetry is near 1, Vzz's sign and axis say little.", "The remaining notes are on the crystal's structure and ground state.", "The crystal's structure is within 0.1 Å of space group R3.", "The crystal's relaxation began in space group R3 with 36 atoms in the primitive cell, and didn't keep that symmetry.", "The electrons with a U may settle in several states, and this is the lowest that a search found in this cell."]}, "run_times": {"this_property": ["Our DFT code, r²SCAN+U single point with electric field gradients (36 atoms, 5×5×5 k-mesh, spin-polarised): 3.8 min on 16 vCPUs (AMD EPYC).", "Our DFT code, r²SCAN+U single point (36 atoms, 5×5×5 k-mesh, spin-polarised): 4.6 min on 16 vCPUs (AMD EPYC).", "Together these used 2.2 vCPU-hours."]}}